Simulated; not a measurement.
{"material": "amorphous Hf₆₄Al₃₆ oxide", "family": "amorphous high-κ oxides", "design": {"base": "Hf", "second": "Al", "second_percent": 36, "third": null, "third_percent": 0, "fourth": null, "fourth_percent": 0, "nitrogen": 0}, "nominal_atomic_percent": {"Al": 12.77, "Hf": 22.7, "O": 64.54}, "method": "One cell of this glass, which learned potentials quenched from the melt and DFT then relaxed. One cell's values scatter about the glass's. Springs kept the hot anions from pairing. So fast a quench leaves more disorder than a real glass has, and the composition may really crystallise or unmix. VASP then calculated the cells in r²SCAN+rVV10 at one k-point, without spin. A cell counts as relaxed if no force is over 0.15 eV/Å. A learned potential proposes how the ions follow a strain or a field, and directions in which it slides are pinned. That can leave one cell's modulus a fifth too high. The moduli are Voigt's averages, an upper bound. Neighbours are counted within 1.32 times the cation's usual distance to its three nearest anions, and their means are over the cations. The mean bond length averages each kind of bond's median. The formation energy is from the elements' crystals and molecules, whose runs had their own cutoff and k-meshes, with no correction. The electrons' responses are plain r²SCAN's. The spectrum is of independent electrons on a finer mesh, with the empty bands raised by HSE06's shift. Tauc's line is fitted where α is 30,000 to 200,000 per cm, and no gap is given where it ends well below the cells' lowest transitions. The index is at 633 nm, from ε∞ in a finite field, with that spectrum's dispersion.", "check_against_measurements": {"summary": "Against measurements on dense films and bulk glasses of oxides and oxynitrides, this method's mean error, and its root-mean-square error in a change, were: density 1% low and 5% (45 cases); Young's modulus 18% low and 21% (29 cases); index 1% high and 3% (34 cases); dielectric constant κ 3% low and 37% (76 cases); Tauc gap 13% low and 23% (31 cases, and 1 with no value). Over amorphous materials of all sorts, they were 1% high and 2% for 50 bond lengths, and 1% high and 13% for 53 coordination numbers. No formation energy or thermal conductivity was compared.", "properties": {"density": {"bar": "met", "least_change_taken_as_resolved": "12%"}, "Young's modulus": {"bar": "missed, with an error in a change of 21% (23% among films), against a bar of 11% and 64% for predicting no change", "least_change_taken_as_resolved": "26%"}, "refractive index": {"bar": "missed, with an error in a change of 4.1% among films, against a bar of 3.5% and 19% for predicting no change", "least_change_taken_as_resolved": "7%"}, "dielectric constant κ": {"bar": "missed, with an error in a change of 37% (45% among films), against a bar of 15% and 90% for predicting no change", "least_change_taken_as_resolved": "57%"}, "Tauc gap": {"bar": "missed, with an error in a change of 23%, against a bar of 9% and 39% for predicting no change", "least_change_taken_as_resolved": "26%"}, "mean bond length": {"bar": "missed, with an error in a change of 2.7% among films, against a bar of 2% and 22% for predicting no change", "least_change_taken_as_resolved": "4%"}, "mean coordination number": {"bar": "missed, with an error in a change of 13% (15% among films), against a bar of 10% and 69% for predicting no change", "least_change_taken_as_resolved": "17%"}}}, "atoms_in_the_cell": {"Al": 12, "Hf": 22, "O": 62}, "density_g_per_cm3": 7.691, "youngs_modulus_gpa": 147.316, "mean_coordination": 5.647, "mean_bond_length_angstrom": 2.019, "formation_energy_ev_per_atom": -3.556, "static_dielectric_constant": 16.648, "refractive_index": 1.977, "tauc_gap_ev": 5.6, "bulk_modulus_gpa": 105.599, "shear_modulus_gpa": 58.113, "electronic_dielectric_constant": 3.809, "hse06_gap_between_levels_at_gamma_ev": 5.411, "failures": [], "structure_from_the_learned_potential": {"cubic_cell_side_angstrom": 10.458, "positions_angstrom": {"Al": [[7.886, 5.092, 9.488], [9.722, 10.324, 6.636], [2.187, 9.592, 6.432], [3.087, 3.577, 8.936], [9.09, 3.917, 3.436], [5.505, 7.063, 9.087], [6.821, 3.957, 5.626], [0.206, 7.594, 6.509], [6.35, 9.798, 3.097], [5.769, 2.748, 0.053], [8.105, 2.298, 8.202], [7.216, 1.075, 5.493]], "Hf": [[8.399, 1.405, 1.046], [1.294, 2.258, 5.358], [9.841, 4.743, 6.724], [3.809, 5.244, 6.395], [6.371, 9.626, 10.325], [1.392, 5.198, 4.027], [6.243, 5.978, 1.545], [0.65, 1.767, 8.695], [3.009, 0.348, 3.279], [6.974, 6.888, 4.949], [3.319, 5.143, 1.228], [3.451, 7.795, 3.467], [2.406, 6.954, 9.027], [4.378, 1.731, 6.707], [0.096, 6.399, 1.237], [5.626, 2.738, 3.225], [3.259, 0.056, 9.496], [8.939, 7.77, 9.026], [9.484, 9.405, 3.565], [0.982, 2.333, 1.439], [5.165, 8.796, 6.597], [0.967, 9.45, 0.859]], "O": [[4.059, 1.818, 2.629], [5.022, 4.428, 2.282], [4.134, 3.544, 10.387], [1.571, 3.106, 10.007], [8.686, 3.969, 8.413], [9.28, 1.063, 7.881], [3.128, 1.333, 5.258], [5.905, 0.337, 6.494], [4.438, 6.738, 2.068], [0.104, 8.801, 5.095], [5.445, 8.842, 8.709], [0.507, 3.082, 7.121], [10.074, 6.377, 7.86], [4.159, 6.226, 9.953], [2.965, 6.33, 4.854], [9.973, 0.172, 1.863], [2.844, 1.865, 8.273], [8.928, 6.058, 0.078], [9.449, 2.748, 2.173], [9.569, 8.76, 7.387], [1.966, 6.447, 2.511], [7.473, 2.529, 6.564], [0.333, 6.124, 5.498], [5.202, 7.827, 4.745], [7.492, 3.521, 4.006], [6.285, 7.661, 0.36], [7.35, 6.159, 3.077], [5.352, 2.843, 5.27], [7.238, 10.208, 1.612], [7.008, 8.145, 6.505], [10.018, 5.301, 2.825], [6.513, 0.875, 3.912], [6.677, 2.36, 1.551], [0.965, 0.462, 6.538], [2.494, 5.105, 8.038], [1.178, 10.436, 9.375], [10.31, 3.662, 4.735], [3.095, 9.277, 4.972], [2.214, 0.718, 1.082], [2.072, 9.093, 2.538], [4.658, 9.5, 2.778], [1.677, 5.795, 0.069], [1.754, 8.066, 7.269], [2.457, 3.922, 5.31], [1.955, 3.906, 2.266], [0.286, 7.919, 10.065], [4.472, 3.594, 7.589], [4.99, 0.795, 10.197], [7.188, 6.498, 8.663], [3.577, 10.112, 7.457], [10.131, 8.126, 2.124], [2.851, 8.685, 10.17], [5.691, 5.36, 5.61], [7.63, 8.722, 3.795], [1.228, 1.466, 3.492], [9.929, 1.895, 10.331], [8.126, 5.244, 5.854], [8.19, 9.501, 9.663], [7.197, 1.917, 9.64], [4.351, 6.977, 7.508], [8.83, 0.379, 5.202], [6.632, 4.5, 0.071]]}}, "structure_relaxed_by_dft": {"cubic_cell_side_angstrom": 10.422, "positions_angstrom": {"Al": [[7.841, 5.064, 9.45], [9.685, 10.282, 6.595], [2.181, 9.562, 6.4], [3.071, 3.561, 8.906], [9.048, 3.915, 3.431], [5.459, 7.055, 9.057], [6.789, 3.957, 5.615], [0.206, 7.566, 6.485], [6.343, 9.741, 3.1], [5.723, 2.709, 0.059], [8.079, 2.285, 8.177], [7.193, 1.085, 5.474]], "Hf": [[8.369, 1.418, 1.032], [1.285, 2.244, 5.331], [9.822, 4.719, 6.707], [3.797, 5.216, 6.367], [6.355, 9.603, 10.299], [1.396, 5.176, 4.003], [6.239, 5.947, 1.531], [0.655, 1.747, 8.657], [3.019, 0.346, 3.277], [6.983, 6.878, 4.947], [3.307, 5.123, 1.212], [3.443, 7.758, 3.432], [2.348, 6.921, 8.992], [4.369, 1.716, 6.701], [0.088, 6.367, 1.236], [5.594, 2.736, 3.221], [3.259, 0.031, 9.472], [8.893, 7.732, 8.988], [9.492, 9.412, 3.533], [0.969, 2.301, 1.43], [5.12, 8.769, 6.551], [0.979, 9.4, 0.845]], "O": [[4.016, 1.841, 2.61], [5.009, 4.42, 2.272], [4.108, 3.531, 10.362], [1.572, 3.084, 9.974], [8.666, 3.953, 8.386], [9.245, 1.053, 7.837], [3.114, 1.317, 5.244], [5.896, 0.341, 6.483], [4.427, 6.712, 2.043], [0.126, 8.793, 5.08], [5.378, 8.84, 8.702], [0.532, 3.073, 7.097], [10.063, 6.356, 7.844], [4.121, 6.203, 9.912], [2.965, 6.307, 4.828], [9.97, 0.209, 1.826], [2.837, 1.846, 8.249], [8.875, 6.031, 0.084], [9.41, 2.754, 2.165], [9.524, 8.725, 7.351], [1.95, 6.44, 2.487], [7.435, 2.533, 6.55], [0.336, 6.107, 5.478], [5.215, 7.809, 4.691], [7.46, 3.491, 4.007], [6.255, 7.643, 0.36], [7.34, 6.128, 3.068], [5.306, 2.856, 5.265], [7.244, 10.165, 1.625], [6.973, 8.124, 6.507], [9.975, 5.297, 2.832], [6.454, 0.86, 3.913], [6.642, 2.343, 1.556], [0.965, 0.462, 6.526], [2.469, 5.08, 8.0], [1.18, 10.378, 9.339], [10.271, 3.649, 4.723], [3.142, 9.233, 4.975], [2.229, 0.693, 1.06], [2.043, 9.069, 2.569], [4.651, 9.467, 2.734], [1.644, 5.741, 0.061], [1.748, 8.046, 7.245], [2.46, 3.898, 5.28], [1.925, 3.893, 2.264], [0.295, 7.872, 10.016], [4.464, 3.579, 7.587], [4.971, 0.822, 10.172], [7.143, 6.473, 8.633], [3.564, 10.082, 7.422], [10.087, 8.115, 2.096], [2.832, 8.631, 10.166], [5.677, 5.363, 5.604], [7.653, 8.692, 3.797], [1.21, 1.429, 3.475], [9.887, 1.91, 10.272], [8.109, 5.23, 5.831], [8.174, 9.468, 9.634], [7.17, 1.893, 9.609], [4.324, 6.963, 7.473], [8.812, 0.41, 5.162], [6.597, 4.459, 0.065]]}}, "run_times": ["melt and quench on the learned potential PET-MAD-S 1.6, 6 runs (96 to 104 atoms): 3,373 to 3,731 s each on 4 vCPUs (Intel Xeon).", "r²SCAN+rVV10 relaxation in VASP, 6 runs (96 to 104 atoms): 254 to 562 s each on 16 vCPUs (AMD EPYC, Intel Xeon).", "r²SCAN response to a field in VASP, 4 runs (96 to 104 atoms): 673 to 1,293 s each on 16 vCPUs (AMD EPYC, Intel Xeon).", "r²SCAN+rVV10 force constants in VASP, 4 runs (96 to 104 atoms): 468 to 662 s each on 16 vCPUs (AMD EPYC).", "r²SCAN+rVV10 elastic constants in VASP, 6 runs (96 to 104 atoms): 765 to 1,369 s each on 16 vCPUs (AMD EPYC, Intel Xeon).", "HSE06 levels in VASP, 4 runs (96 to 104 atoms): 140 to 217 s each on 16 vCPUs (AMD EPYC, Intel Xeon).", "r²SCAN optical spectrum in VASP, 4 runs (96 to 104 atoms): 490 to 588 s each on 16 vCPUs (AMD EPYC, Intel Xeon)."]}